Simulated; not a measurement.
{"formula": "Ca6Sb3P", "space_group": "P2_1/c", "property": "spin–orbit splittings at the band edges", "method": {"name": "r²SCAN with spin–orbit coupling", "program": "dft", "known_error": "In our tests on 11 semiconductors with no atom heavier than tellurium, r²SCAN's split-off energies were typically 5% under the measured ones (in Carrier and Wei, arXiv:cond-mat/0403409), while its gaps are usually too narrow, and its spin splittings have had only one test against measurement (Sakano et al., arXiv:1205.3005)."}, "notes": ["The bands, and so the gap, were made self-consistent with spin–orbit coupling, with no atom moved.", "The crystal has an inversion, which with time reversal keeps every level twofold, so no band's spins are split.", "The remaining notes are on the crystal's structure and ground state.", "The gap in r²SCAN+rVV10 is typically 20 to 30% too narrow, by our tests."], "values": {"r²SCAN_gap_without_the_coupling_eV": 1.31, "r²SCAN_gap_with_the_coupling_eV": 1.25, "valence_top_at": "Γ", "conduction_bottom_at": "Γ", "valence_spin_splitting_meV": 0, "valence_spin_splitting_coefficient_α_eV_Å": 0, "conduction_spin_splitting_meV": 0, "conduction_spin_splitting_coefficient_α_eV_Å": 0}, "structure": {"cell": {"a": 7.567, "b": 8.06, "c": 13.065, "beta": 124.88}, "sites": [["Ca", "4e", 0.1358, 0.1812, 0.4381], ["Ca", "4e", 0.2479, 0.7037, 0.4268], ["Ca", "4e", 0.3985, 0.0689, 0.2601], ["Sb", "2a", 0, 0, 0], ["Sb", "4e", 0.2233, 0.0739, 0.7468], ["P", "2d", 0.5, 0, 0.5]], "relaxed_in": "r²SCAN+rVV10", "starting_structure": "a calculated one from the Alexandria database"}, "ground_state": {"method": "r²SCAN+rVV10", "program": "dft", "energy_above_hull_meV_per_atom": 63, "magnetic_order": "none"}, "notes_on_the_results": {"notes": ["Without the coupling, neither edge is a threefold level that lies clear of the other bands, so no split-off energy is given."]}, "run_times": {"this_property": ["r²SCAN single point (20 atoms, 18 k-points): 16 s on 4 vCPUs (AMD EPYC).", "r²SCAN single point (20 atoms, 72 k-points): 15 s on 16 vCPUs (AMD EPYC).", "r²SCAN single point with band energies, 2 runs (20 atoms, 18 k-points): 13 s (bands at 22 k-points) and 26 s (bands at 68 k-points) on 16 vCPUs (AMD EPYC).", "r²SCAN+SOC single point with band energies (20 atoms, 18 k-points, with a search for the band edges over many further k-points): 27 s on 16 vCPUs (AMD EPYC).", "Together these used 23 vCPU-minutes."]}}